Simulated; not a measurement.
{"formula": "Ti4PdAl", "space_group": "P4/mmm", "property": "relaxed structure and formation energy", "method": {"name": "r²SCAN", "program": "dft", "known_error": "On alloys and other crystals with few anions or none in our tests, it missed measured formation enthalpies by 0.05 eV per atom and volumes by 1.5% on average. Its competing phases and elements may have used any of our builds. Put on one zero, their energies agreed within 0.13 meV per atom in nine of ten, but about one magnetic run in fifty ended in another state."}, "notes": ["A learned potential took the relaxation's first steps, and DFT finished it. No distortion of lower symmetry was looked for, except any that an order of spins or orbitals brings, so the crystal may be unstable against one.", "The hull is built from a list of measured and predicted phases of these elements, in the same method. Most of those were relaxed by a learned potential and then loosely by DFT, which in a few left the potential's cell as it was.", "In our tests the cohesive energies of 22 transition metals missed by 0.4 eV per atom on average, and a compound carries its elements' errors in proportion.", "The states at the Fermi level are averaged over about 0.1 eV.", "A label such as Ti1 counts that element's sites, in the structure's order.", "The formation energy is relative to ω-Ti (lower in r²SCAN than its usual form), fcc Pd (ferromagnetic in r²SCAN, unlike the real metal; the moments lower that metal by about 10 meV per Pd atom) and fcc Al.", "Our list of phases has no other structure of this formula, so none was compared."], "values": {"formation_energy_eV_per_atom": -0.376, "energy_above_hull_meV_per_atom": 28, "cohesive_energy_eV_per_atom": 4.78, "band_gap_eV": 0.0, "states_at_fermi_level_per_eV_per_atom": 0.61, "unenhanced_sommerfeld_coefficient_mJ_per_K2_per_mol_of_atoms": 1.44, "density_g_per_cm3": 5.54, "volume_Å3_per_atom": 16.22, "magnetic_order": "none", "dimensions_of_bonding": 3, "is_polar": false, "nearest_neighbours_Å": {"Ti–Pd": 2.74, "Ti–Al": 2.77}, "neighbours": {"Ti1": "4 Al at 2.77 Å, 9 Ti (4 at 2.78, 4 at 3.11 and 1 at 3.36 Å) and 1 Pd at 3.33 Å", "Ti2": "4 Pd at 2.74 Å and 9 Ti (4 at 2.78, 4 at 3.11 and 1 at 3.28 Å)", "Pd": "8 Ti at 2.74 Å and 4 Pd at 3.11 Å", "Al": "8 Ti at 2.77 Å and 4 Al at 3.11 Å"}, "lowest_mixture_of_other_formulas": [{"formula": "Ti3Al", "space_group": "P6_3/mmc", "share_of_atoms": 0.5, "formation_energy_eV_per_atom": -0.296, "structure_is_from": "the Materials Project"}, {"formula": "Ti2Pd", "space_group": "I4/mmm", "share_of_atoms": 0.375, "formation_energy_eV_per_atom": -0.453, "structure_is_from": "the Materials Project"}, {"formula": "TiPdAl", "space_group": "P6_3/mmc", "share_of_atoms": 0.125, "formation_energy_eV_per_atom": -0.691, "structure_is_by_analogy": true}], "energy_above_that_mixture_meV_per_atom": 28}, "structure": {"cell": {"a": 3.115, "c": 10.03}, "sites": [["Ti", "2g", 0, 0, 0.3325], ["Ti", "2h", 0.5, 0.5, 0.1633], ["Pd", "1a", 0, 0, 0], ["Al", "1d", 0.5, 0.5, 0.5]], "relaxed_in": "r²SCAN", "before_relaxation": {"source": "a calculated one from the Alexandria database", "space_group": "P4/mmm", "cell": {"a": 3.124, "c": 10.065}, "sites": [["Ti", "2g", 0, 0, 0.3327], ["Ti", "2h", 0.5, 0.5, 0.1642], ["Pd", "1a", 0, 0, 0], ["Al", "1d", 0.5, 0.5, 0.5]]}}, "notes_on_the_results": {"notes": ["No lower state came from starting with parallel or opposed spins."]}, "run_times": {"relaxation_and_ground_state": ["The learned potential PET-MAD, first guess at the structure, which DFT may not use (6 atoms): 16 s on 4 vCPUs (AMD EPYC).", "r²SCAN single point, 13 runs: from 7 s (6 atoms, 324 k-points, light settings) to 31 s (12 atoms, 192 k-points, spin-polarised, light settings) on 4 vCPUs (AMD EPYC), summing to 3.3 min.", "r²SCAN relaxation (6 atoms, 392 k-points, 7 steps): 23 s on 4 vCPUs (AMD EPYC).", "r²SCAN single point with band energies (6 atoms, 486 k-points, bands at 234 k-points): 20 s on 4 vCPUs (AMD EPYC).", "Together these used 17 vCPU-minutes."]}}